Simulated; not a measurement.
{"title": "The resistivity that dilute Pt adds to CuAl2", "method": "Plane-wave PAW DFT in our DFT code, at 570 eV with a Fermi–Dirac smearing of 0.1 eV. In a small cell of 96 sites, r²SCAN relaxed each defect from one or more shaken starts with no symmetry, and the lowest end was searched for lower electronic and magnetic states in each functional but LAK, which is run without spin, and only where r²SCAN finds no moment. A moment that gains under 0.01 eV is dropped. That form, and up to two within 0.2 eV of it, were then relaxed with their symmetry held in a large cell of 192 sites at the crystal's own lattice, which chose between them. The resistivity is that of a lone defect in the infinite metal, to all orders in the large cell's self-consistent potential (on 3×3×3 k-points), and is averaged over its equivalent sites and orientations. One at.% is one defect for each 100 of the crystal's atoms. PBEsol, RPBE and LAK take the same structure, scaled to their own volume of the crystal. It's the cold, dilute limit, with no phonons, clusters or Kondo effect, and with no spin–orbit coupling unless that is named.", "our tests": "In our r²SCAN tests on about ten symmetric defects in six good metals, a denser mesh or a smearing of 0.04 eV changed the resistivity by at most 2%, and a cell of half the size by at most 4% (or 5% for one very weak scatterer). On 28 impurities' places, about twice as many fresh starts of the same kinds found nothing lower by more than about 0.01 eV, but other kinds of start often did. The functionals' spread is no bound on the error. Where H, B, C, N, O, F, P, S, Cl or Ar stands for a host atom, it was also searched from farther off that site. That found a lower form or pair at about one site in five, as their records say. Other guests had that search only in a few roomy hosts. About 600 of the searched sites also had a wider search in VASP, which led to a still lower form or pair at about 4% of them, so some of the rest probably have one too.", "lab check": "This method passed its lab check on elemental metals. The main method differed from the measured residual resistivities of 67 solutes and vacancies, in 12 elemental metals, by 30% on average, where our limit for passing is 35%. The 6 vacancies were off by a factor of 1.6 on average (5 too high), and the 12 solutes in cobalt by a factor of 1.6 on average (11 too low). The worst was a magnetic solute, too low by a factor of 4.9 in r²SCAN, but within a quarter in three other functionals. The main method differed from 6 less certain values, among them Ru's only two, by a factor of 2.3 on average. We found no measurement for Rh, Ir or a compound.", "host": {"formula": "CuAl2", "structure": "θ phase", "space group": "I4/mcm (140)", "a, b and c in r²SCAN, Å": [6.001, 6.001, 4.8]}, "defects": [{"defect": "Pt on the Cu site", "the added resistivity in the dilute limit, in µΩ·cm per at.%, as a mean over directions": {"r²SCAN": 2.22, "PBEsol": 2.04, "RPBE": 1.89, "LAK": 2.31}, "the methods' range, as % of their mean": 20, "that resistivity along each axis, in r²SCAN": {"a": 2.24, "c": 2.18}, "that resistivity from the small cell, in r²SCAN": {"relaxed": 2.18, "with the host's atoms left on their sites": 1.77, "relaxed, with spin–orbit coupling": 2.38}, "the relaxed defect, in r²SCAN": {"nearest atoms' distances from it, Å (and those of their sites in the perfect crystal)": ["2 Cu at 2.50 (2.40)", "8 Al at 2.58 (2.56)"], "largest move of a host atom, Å": 0.1, "swelling of the crystal at a fixed number of sites, Å³, from the stress": 5.8, "Bader charge, e": -3.88, "host atoms' median Bader charges, e": {"Cu": -2.12, "Al": 1.06}}, "search": {"starts": 1}}, {"defect": "Pt on the Al site", "the added resistivity in the dilute limit, in µΩ·cm per at.%, as a mean over directions": {"r²SCAN": 8.27, "PBEsol": 7.5, "RPBE": 6.93, "LAK": 8.5}, "the methods' range, as % of their mean": 20, "that resistivity along each axis, in r²SCAN": {"a": 8.79, "c": 7.24}, "that resistivity from the small cell, in r²SCAN": {"relaxed": 8.21, "with the host's atoms left on their sites": 8.86, "relaxed, with spin–orbit coupling": 8.41}, "the relaxed defect, in r²SCAN": {"nearest atoms' distances from it, Å (and those of their sites in the perfect crystal)": ["1 Al at 2.50 (2.52)", "4 Cu at 2.70 (2.62)", "2 Al at 2.75 (2.96)", "4 Al at 2.94 (2.99)"], "largest move of a host atom, Å": 0.2, "distance from the site's middle, Å": 0.18, "swelling of the crystal at a fixed number of sites, Å³, from the stress": -2.9, "Bader charge, e": -1.92, "host atoms' median Bader charges, e": {"Cu": -2.11, "Al": 1.06}}, "search": {"starts": 1}, "doubts": ["Some of these results are doubtful; see the notes after them."], "notes_on_the_results": {"doubts": ["In r²SCAN it lies 0.4 eV above two separate defects, Pt on the Cu site and Cu on the Al site, so it's probably only metastable against parting into those."]}}], "where it sits": {"about": "Each place's energy over the lowest one's, in eV, with any host atom that it replaces returned to the crystal. Vibrations are left out, and this doesn't say how much dissolves. The energies depend on the host's chemical potentials, and are given at the two outer bounds, where one of its own point defects costs nothing. A compound that forms a second phase first can stop an eV or more short of either. A functional is left out if those defects lack it, or if in it they would form by themselves. A place that is lowest at both bounds is lowest at any composition, and otherwise these don't settle it.", "at the bound that is rich in Cu": {"on the Cu site": {"r²SCAN": 0.0, "PBEsol": 0.0, "RPBE": 0.0}, "on the Al site": {"r²SCAN": 0.38, "PBEsol": 0.37, "RPBE": 0.46}}, "at the bound that is rich in Al": {"on the Cu site": {"r²SCAN": 0.0, "PBEsol": 0.0, "RPBE": 0.0}, "on the Al site": {"r²SCAN": 1.72, "PBEsol": 1.71, "RPBE": 1.6}}, "halfway between those": {"on the Cu site": {"r²SCAN": 0.0, "PBEsol": 0.0, "RPBE": 0.0}, "on the Al site": {"r²SCAN": 1.05, "PBEsol": 1.04, "RPBE": 1.03}}}, "series": ["The resistivity of Pt in place of an atom in conductors for wiring", "The resistivity of foreign atoms on the Cu site of CuAl2", "The resistivity of foreign atoms on the Al site of CuAl2"], "structures, in r²SCAN": {"crystal": {"primitive vectors, Å": [[0.0, 0.0, -4.8004], [3.0007, -3.0007, -2.4002], [-3.0007, -3.0007, 2.4002]], "atoms, Å": ["Cu 0 0 -1.2001", "Cu 0 0 -3.6003", "Al 0.9557 -2.045 -2.4002", "Al -0.9557 -3.9564 -2.4002", "Al -0.9557 -2.045 0", "Al 0.9557 -3.9564 -4.8004"], "supercell, in primitive vectors": [[4, -2, 2], [2, -2, -2], [0, 2, -2]]}, "Pt on the Cu site": {"place in the crystal, Å": [0.0, 0.0, -1.2], "nearest atoms, from there": ["Pt 0 0 0", "Cu 0 0 -2.501", "Cu 0 0 2.501", "Al 0.955 -2.066 -1.224", "Al -0.955 -2.066 1.224", "Al 0.955 2.066 1.224", "Al 2.066 -0.955 1.224", "Al 2.066 0.955 -1.224", "Al -0.955 2.066 -1.224", "Al -2.066 0.955 1.224", "Al -2.066 -0.955 -1.224", "Cu -3.006 -3.006 0", "Cu 3.006 3.006 0", "Cu -3.006 3.006 0", "Cu 3.006 -3.006 0", "Al -0.96 -3.968 -1.197", "Al -3.968 0.96 -1.198", "Al 3.968 0.96 1.197", "Al 3.968 -0.96 -1.197", "Al 0.96 -3.968 1.197", "Al 0.96 3.968 -1.197", "Al -0.96 3.968 1.197", "Al -3.968 -0.96 1.197"]}, "Pt on the Al site": {"place in the crystal, Å": [0.956, -2.045, -2.4], "nearest atoms, from there": ["Pt -0.13 -0.13 0", "Cu -1.011 2.123 1.192", "Cu -1.011 2.123 -1.192", "Cu 2.123 -1.011 -1.192", "Cu 2.123 -1.011 1.192", "Al 1.006 1.006 2.237", "Al 1.006 1.006 -2.237", "Al -1.899 -1.899 0", "Al -1.893 0.025 2.352", "Al 0.025 -1.893 -2.352", "Al -1.893 0.025 -2.352", "Al 0.025 -1.893 2.352", "Al 3 1.07 0", "Al 1.07 3 0", "Al 1.093 -3.008 0", "Al -3.008 1.093 0", "Cu -0.952 2.048 -3.586", "Cu 2.048 -0.952 -3.586", "Cu -0.952 2.048 3.586", "Cu 2.048 -0.952 3.586", "Cu -0.954 -3.962 1.198", "Cu -0.954 -3.962 -1.198", "Cu -3.962 -0.954 1.198", "Cu -3.962 -0.954 -1.198", "Al 4.143 -1.928 0", "Al -1.928 4.143 0"]}}, "run_times": ["r²SCAN relaxation of the perfect crystal in our DFT code (6 atoms): 16 s on 8 vCPUs (AMD EPYC).", "r²SCAN relaxations from several starts, without symmetry, in our DFT code, 2 runs (96 atoms): 397 to 520 s each on 16 vCPUs (AMD EPYC, AMD EPYC 9R45).", "r²SCAN search for lower electronic states in our DFT code, 2 runs (96 atoms): 495 to 721 s each on 16 vCPUs (Intel Xeon 6975P-C).", "PBEsol stresses of the perfect crystal, for its volume, in our DFT code (6 atoms): 25 s on 8 vCPUs (AMD EPYC).", "PBEsol search for lower electronic states in our DFT code, 2 runs (96 atoms): 141 to 303 s each on 16 vCPUs (AMD EPYC 9R45, Intel Xeon 6975P-C).", "RPBE stresses of the perfect crystal, for its volume, in our DFT code (6 atoms): 25 s on 8 vCPUs (AMD EPYC).", "RPBE search for lower electronic states in our DFT code, 2 runs (96 atoms): 264 to 371 s each on 16 vCPUs (Intel Xeon, Intel Xeon 6975P-C).", "r²SCAN relaxation in our DFT code, 2 runs (192 atoms): 193 to 205 s each on 16 vCPUs (AMD EPYC, Intel Xeon).", "r²SCAN residual resistivity in our DFT code, 6 runs (96 to 192 atoms): 128 to 619 s each on 16 vCPUs (AMD EPYC, AMD EPYC 9755, AMD EPYC 9R45, Intel Xeon, Intel Xeon Platinum 8488C).", "PBEsol residual resistivity in our DFT code, 2 runs (192 atoms): 155 to 359 s each on 16 vCPUs (AMD EPYC, Intel Xeon 6975P-C).", "RPBE residual resistivity in our DFT code, 2 runs (192 atoms): 356 to 637 s each on 16 vCPUs (Intel Xeon, Intel Xeon 6975P-C).", "LAK stresses of the perfect crystal, for its volume, in our DFT code (6 atoms): 29 s on 8 vCPUs (AMD EPYC).", "LAK residual resistivity in our DFT code, 2 runs (192 atoms): 229 to 406 s each on 16 vCPUs (AMD EPYC, Intel Xeon 6975P-C).", "r²SCAN+SOC residual resistivity in our DFT code, in which at least one calculation stopped for want of memory, 2 runs: 626 to 960 s each on 16 vCPUs (Intel Xeon, Intel Xeon 6975P-C).", "r²SCAN+SOC residual resistivity in our DFT code, 2 runs (96 atoms): 43 to 44 s each on one H100.", "r²SCAN single point on the perfect supercell in our DFT code, 2 runs (96 to 192 atoms): 13 to 20 s each on 16 vCPUs (AMD EPYC).", "PBEsol single point on the perfect supercell in our DFT code (192 atoms): 22 s on 16 vCPUs (AMD EPYC).", "RPBE single point on the perfect supercell in our DFT code (192 atoms): 16 s on 16 vCPUs (AMD EPYC).", "r²SCAN stresses of the perfect crystal, for its volume, in our DFT code (6 atoms): 40 s on 8 vCPUs (AMD EPYC)."]}